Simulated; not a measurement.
{"formula": "Ba2Si3O8", "space_group": "P2_1", "property": "surface energy and band edges", "of": {"face": "(1 0 0)", "termination": "O, with Ba at 0.65 Å beneath it as cut"}, "method": {"name": "r²SCAN on a slab, with HSE06 for the band edges that are marked so", "program": "dft", "known_error": "In our tests on ten faces, ionisation energies were on average 0.4 eV off in HSE06 and 0.8 in r²SCAN, and up to 1.1 and 1.7 too low (MgO), and seven faces' affinities 0.3 and 0.4 eV off on average, and up to 0.9 and 1.2; the surface energy is untested."}, "notes": ["Those differ slightly, which adds to the error of any difference between the runs, and can by itself fail a check.", "The band edges are the crystal's own, and leave out the face's states in the gap.", "The cut breaks 18.3 Ba–O (2.71 to 2.99 Å) bonds per nm², for the two new faces together.", "The slab is bare and stoichiometric. A learned potential (PET-OMat) chose its cut and starting positions, from which r²SCAN relaxed it, with its middle held. A reconstruction may have been missed.", "The remaining notes are on the crystal's structure and ground state.", "The gap in r²SCAN is typically 20 to 30% too narrow, by our tests."], "caution": "Some of these results are doubtful; see the notes after them.", "values": {"surface_energy_J_per_m2": 0.81, "ionisation_energy_eV": 6.4, "electron_affinity_eV": 1.19, "ionisation_energy_hse06_eV": 7.18, "electron_affinity_hse06_eV": 0.9, "gap_at_face_eV": 4.37, "filled_surface_states_above_valence_top_eV": 0.7, "empty_surface_states_below_conduction_bottom_eV": 0.14, "tensile_surface_stress_averaged_over_directions_N_per_m": 0.2, "outer_atoms_move_out_from_slab_middle_A": {"O": -0.1}}, "structure": {"cell": {"a": 12.47, "b": 4.693, "c": 13.992, "beta": 93.49}, "sites": [["Ba", "2a", 0.0819, 0, 0.1107], ["Ba", "2a", 0.083, 0.9547, 0.6112], ["Ba", "2a", 0.356, 0.4678, 0.5308], ["Ba", "2a", 0.3568, 0.4554, 0.0329], ["Si", "2a", 0.1498, 0.0221, 0.3886], ["Si", "2a", 0.1506, 0.9311, 0.8884], ["Si", "2a", 0.2236, 0.4323, 0.7752], ["Si", "2a", 0.224, 0.5289, 0.2758], ["Si", "2a", 0.4715, 0.5256, 0.812], ["Si", "2a", 0.475, 0.5268, 0.3123], ["O", "2a", 0.0293, 0.9531, 0.4153], ["O", "2a", 0.0309, 0.0097, 0.9152], ["O", "2a", 0.1409, 0.6031, 0.8424], ["O", "2a", 0.1469, 0.356, 0.3475], ["O", "2a", 0.184, 0.8576, 0.2898], ["O", "2a", 0.1898, 0.1003, 0.7923], ["O", "2a", 0.213, 0.4494, 0.1659], ["O", "2a", 0.2135, 0.499, 0.6644], ["O", "2a", 0.2352, 0.9539, 0.9787], ["O", "2a", 0.2347, 0.9815, 0.4778], ["O", "2a", 0.3428, 0.49, 0.8272], ["O", "2a", 0.3457, 0.4971, 0.3253], ["O", "2a", 0.4649, 0.9468, 0.5886], ["O", "2a", 0.4657, 0.9443, 0.0901], ["O", "2a", 0.4962, 0.8587, 0.7855], ["O", "2a", 0.4986, 0.3592, 0.7136]], "relaxed_in": "r²SCAN", "starting_structure": "a calculated one from the Materials Project", "slab": {"atoms": 104, "thickness_A": 24.9, "surface_cell": {"a": 4.69, "b": 13.99, "gamma": 90.0}}}, "ground_state": {"method": "r²SCAN", "program": "dft", "energy_above_hull_meV_per_atom": 0, "magnetic_order": "none"}, "notes_on_the_results": {"notes": ["The lowest of the face's empty states lies only 1.33 eV under the vacuum level, and so may reach well outside the face."]}, "run_times": {"this_property": ["The learned potential PET-OMat, first guess at the structure, which DFT may not use (52 atoms): 18 s on 4 vCPUs (AMD EPYC).", "The learned potential PET-OMat, screening and relaxations of candidate slabs, 4 runs: from 3.7 min (at most 128 atoms, 1 face) to 14 min (at most 200 atoms, 5 faces) on 16 vCPUs (AMD EPYC), summing to 35 min.", "r²SCAN relaxation in a fixed cell, 8 runs (cell with vacuum): from 27 s (52 atoms, 8 k-points, 6 steps) to 2.7 min (156 atoms, 4 k-points, 7 steps) on 16 vCPUs (AMD EPYC), summing to 10 min.", "r²SCAN single point, 12 runs: from 17 s (52 atoms, 25 k-points) to 95 s (156 atoms, 5 k-points, cell with vacuum) on 16 vCPUs (AMD EPYC), summing to 8.9 min.", "r²SCAN single point, 3 runs (52 atoms, 3 k-points, cell with vacuum): 31 to 37 s each on 4 vCPUs (AMD EPYC), summing to 1.7 min.", "r²SCAN single point with band energies, 5 runs: from 15 s (52 atoms, 12 k-points, bands at 1 k-point) to 3.7 min (156 atoms, 5 k-points, bands at 13 k-points, cell with vacuum) on 16 vCPUs (AMD EPYC), summing to 11 min.", "r²SCAN single point with band energies (52 atoms, 6 k-points, bands at 1 k-point): 21 s on 4 vCPUs (AMD EPYC).", "HSE06 single point (52 atoms, 6 k-points): 24 s on 32 vCPUs (AMD EPYC).", "HSE06 single point, 3 runs (52 atoms, 3 k-points, cell with vacuum): 4.7 to 7.2 min each on 16 vCPUs (AMD EPYC), summing to 18 min.", "HSE06 single point (104 atoms, 3 k-points, cell with vacuum): 74 min on 32 vCPUs (AMD EPYC).", "Together these used 62 vCPU-hours.", "These runs were for 4 cuts of its faces together."]}}